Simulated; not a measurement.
{"formula": "Ba4Pt", "space_group": "P2/m", "property": "Bader charges", "method": {"name": "r²SCAN+rVV10, with Bader's analysis of the density", "program": "our DFT code", "known_error": "In our tests on over 100 crystals, our DFT code's and VASP's mean charges of an element differed by 0.01 e in the median, and by about 0.3 e at most, in perchlorates, where our DFT code's match a calculation with all the electrons."}, "notes": ["Sites are numbered by element in the order of the structure's list, and are given only where an element's atoms differ by 0.05 e or more.", "A Bader charge is not an oxidation state: in a salt it's usually smaller, and in an alloy it also counts how the atoms share the space.", "Our own script averages the atoms' charges, and gives any maximum of the density on a bond between two like atoms of a non-metal or metalloid to those atoms.", "Electrons between the atoms, as in an electride, count as an atom's unless the density has a maximum there.", "The values leave out spin–orbit coupling.", "The remaining notes are on the crystal's structure and ground state.", "r²SCAN+rVV10 can give a metal moments that are too large, or that the real one lacks, and can choose the wrong order."], "caution": "The crystal's structure or ground state is in some doubt; see the notes after the results.", "structure": {"cell": {"a": 7.5, "b": 4.677, "c": 7.517, "beta": 96.96}, "sites": [["Ba", "2m", 0.2584, 0, 0.7129], ["Ba", "2n", 0.2209, 0.5, 0.1956], ["Pt", "1a", 0, 0, 0]], "relaxed_in": "r²SCAN+rVV10", "starting_structure": "a calculated one from the Open Quantum Materials Database"}, "values": {"mean_charges_e": {"Ba": 0.51, "Pt": -2.02}, "charges_of_unlike_sites_e": {"Ba1": 0.37, "Ba2": 0.64}, "mean_basin_volumes_Å3": {"Ba": 53.7, "Pt": 47.1}}, "ground_state": {"method": "r²SCAN+rVV10", "program": "our DFT code", "energy_above_hull_meV_per_atom": 0, "magnetic_order": "ferromagnetic", "kind_of_order_is_decided_in_this_method": false}, "notes_on_the_results": {"notes": ["The remaining notes are on the crystal's structure and ground state.", "The magnetic order is undecided, since no order with opposed spins was tried."]}, "run_times": {"this_property": ["Our DFT code, r²SCAN+rVV10 single point with Bader charges (5 atoms, 336 k-points, spin-polarised): 57 s on 16 vCPUs (Intel Xeon)."]}}